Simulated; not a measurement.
{"film": "amorphous Ga–Zn oxide (Ga:Zn = 1:1)", "defect": "one added H", "method": "Plane-wave PAW DFT in VASP 6.6.1, with the potentials In_d, Ga_d_GW, Zn, O and H, at 450 eV, in a periodic amorphous cell of about 72 metal atoms, made self-consistent at the one k-point (¼, ¼, ¼). Each run begins with a rough one in PBEsol, which in a charged cell gives a BRMIX warning, as it starts from neutral atoms. Every run is a single point at a structure that r²SCAN relaxed in our DFT code, in a cell that a learned potential had quenched. A defect's structure is a minimum from a search about one site. It needn't be the lowest there, nor its charge the stable one. The cell has one defect for about 100 O, and a uniform background cancels any charge. Its O are matched to the perfect film's by the least movement, which also names any vacant site, and a distance from the defect is from the nearest of that site and its H. r²SCAN and LAK are meta-GGAs, and HSE06 is a screened hybrid. A shift is a core electron's binding energy, as XPS sees it, less its element's mean in the perfect cell. An initial-state shift has no hole, and is that of the depth of r²SCAN's 1s level, for the metals too. A shift with the hole comes from the cost in total energy of taking an electron from one atom's O 1s, In 3d, Ga 2p or Zn 2p shell and out of the cell, while the valence electrons relax, without spin, and the atoms and the other core electrons are held. That cost less the 1s level's depth is set against its mean over eight O, or two atoms of that metal, drawn at random from the perfect cell, and the difference is added to the initial-state shift. A defect's cell is aligned with the perfect one on the levels of the half of the atoms that lie furthest from the defect. The atoms described are any hydroxyl's O, the nearest metal to any H on metal and, where electrons are trapped, the nearby metal or pair of metals whose spheres gain most s electrons in r²SCAN. Beside an H, those must also match the metals that hold the electrons in our DFT code. If that leaves no O or no metal, the most changed one is added, which is that within 4 Å whose 1s level the defect moves most, up or down. In, Ga and Zn count as bonded to O within 2.65, 2.35 and 2.5 Å, and to H within 2.45, 2.2 and 2.25, and H to O within 1.3.", "film's_making": "The film is modelled by 8 cubic, periodic and stoichiometric cells of 162 atoms, with no surface and no hydrogen of their own. A learned potential cooled each from a melt, at 10 K/ps from 1,900 to 700 K, at no pressure. r²SCAN relaxed the cells to zero pressure, though a cube keeps a shear stress of about 1 GPa, and aged them: it put a vacancy (neutral, and +2) or a proton at each O, or a hydride beside each metal atom, relaxed, undid that and relaxed again, and kept any form that was over 0.04 eV lower with no O–O or metal–metal bond. A wider search can still find lower ones. A sputtered or ALD film isn't made so, and its structure may differ.", "known_errors": "An initial-state shift can have the wrong sign beside a defect: in our first 450 or so defects, r²SCAN's hole added 0.4 to 1.0 eV at a hydroxyl, and took 0.3 to 1.0 eV from a metal with trapped electrons, 0.2 ± 0.1 from a hydride's metal and 0.1 ± 0.2 from an O beside a vacancy. Beside a charged defect that was alone, with no free carriers, the shifts would be roughly 0.2 eV higher for each positive charge and lower for each negative one, which can be 100% of them, and that isn't added. The few drawn atoms leave the zero of the shifts with a hole unsure by about 0.04 eV, or 8% of a shift of 0.5 eV. In five defects' cells, a cutoff of 600 eV or four k-points moved r²SCAN's shifts by at most 0.01 eV, or 2% of their mean size. Between gases, such shifts were within about 5% of those of PySCF with all electrons, though each metal had only two or three gases. No larger cell was tried, and no second code has repeated a film.", "lab_check": "Against hydroxyls' measured O 1s shifts in eight crystalline hydroxides and oxyhydroxides, r²SCAN's were 14% (0.16 eV) off on average, mostly too small, which passes our bar of 25%. LAK's and HSE06's were 12% off. In amorphous InGaZnO₄, ZnGa₂O₄ and ZnAl₂O₄, seven separations of O 1s from a metal's line, less the same in that metal's own oxide, were 92% (0.23 eV) off in r²SCAN, which misses that bar, though the sources themselves scatter by 0.1 to 0.3 eV. The shifts of metal–metal bonds in GaSe and InSe had the right sign and were 33% too small, but are too few for a test. No shift at a vacancy or a hydride was checked.", "series": "XPS shifts: added H atoms in amorphous Ga–Zn oxide (Ga:Zn = 1:1)", "cell": {"name": "cell 7, site 82", "atoms_with_no_defect": "Ga36 Zn36 O90", "side_Å": 12.69, "film's_density_g/cm³": 5.17}, "charge": "−1", "hydrogen_is": "H on metal", "atoms_within_4_Å_of_the_defect_or_described_below,_by_their_numbers_in_this_cell,_xyz_in_Å": "H 162: 0.00 0.00 0.00; Zn 62: 1.44 -0.62 0.55; Zn 52: -0.77 1.37 -0.63; O 89: 0.55 -0.57 2.46; O 84: 0.20 0.86 -2.54; O 92: 0.38 -2.48 -1.01; O 82: -2.47 0.25 -1.11; O 147: 0.42 2.64 0.54; O 134: 2.90 0.84 0.73; O 72: 2.68 -0.88 -1.33; Ga 29: -1.06 -1.41 2.59; Ga 2: -3.14 0.12 0.59; O 151: -2.54 1.85 1.08; Ga 0: 2.24 2.51 0.36; O 118: -2.60 -0.53 2.22; O 152: 2.25 -2.54 0.73; O 78: -0.88 -2.94 1.63; Zn 46: 1.79 -0.37 -3.00; Ga 15: -1.07 -2.61 -2.14; Ga 34: 0.66 -3.56 0.72; O 148: -1.64 3.20 -1.10; Ga 10: 0.67 0.70 3.74; Ga 33: -1.18 0.49 -3.67; Ga 19: 2.27 -2.77 -1.52; O 122: -1.46 -1.36 -3.41", "about_this_form": ["This form came from a search for H on metal, which usually isn't the lowest at this charge: in r²SCAN a hydroxyl beside a metal–metal bond is often lower."], "atoms": [{"line": "O 1s of atom 89", "is": "the most changed O within 4 Å", "neighbours_(and_how_many_O_each_metal_has)": "Ga at 1.81 Å (4 O), Ga at 1.82 Å (4 O), Zn at 2.10 Å (4 O)", "from_the_defect_Å": 2.58, "in_the_perfect_film": "Ga at 1.85 Å (4 O), Ga at 1.85 Å (4 O), Zn at 1.98 Å (4 O)", "moved_from_there_Å": 0.29, "initial-state_shift_in_r²SCAN_eV": -0.39, "of_which_the_change_from_the_perfect_film_eV": -0.57, "shift_with_the_hole_eV": {"r²SCAN": -0.28, "LAK": -0.27, "HSE06": -0.28}}, {"line": "Zn 2p of atom 62", "is": "the nearest metal to an H on metal", "neighbours": "O at 2.07, 2.10, 2.10 and 2.27 Å; H at 1.66 Å; nearest metal Ga at 3.04 Å", "from_the_defect_Å": 1.66, "in_the_perfect_film": "O at 1.97, 1.97, 1.98 and 2.20 Å; nearest metal Ga at 3.05 Å", "moved_from_there_Å": 0.39, "initial-state_shift_in_r²SCAN_eV": -0.14, "of_which_the_change_from_the_perfect_film_eV": -0.4, "shift_with_the_hole_eV": {"r²SCAN": -0.4, "LAK": -0.41, "HSE06": -0.46}}], "other_atoms_within_4_Å": {"columns": "the atom (and its neighbours), its distance from the defect in Å, its initial-state shift in r²SCAN, and the change in that from the perfect film, in eV", "rows": ["Zn 52 (4 O and 1 H, was 5 O) 1.69 -0.26 -0.29", "O 84 (GaZn3) 2.69 0.07 -0.28", "O 92 (Ga3) 2.71 -0.45 -0.22", "O 82 (GaZn2) 2.72 -0.58 -0.40", "O 147 (GaZn3) 2.73 -0.41 -0.33", "O 134 (Ga2Zn2, was GaZn2) 3.10 -0.16 -0.01", "O 72 (Ga2Zn2) 3.11 -0.23 -0.31", "Ga 29 (4 O) 3.14 -0.25 -0.17", "Ga 2 (4 O) 3.20 -0.14 -0.10", "O 151 (Ga2Zn, was Ga2Zn2) 3.32 -0.52 -0.14", "Ga 0 (4 O) 3.38 -0.33 -0.04", "O 118 (Ga2Zn) 3.46 -0.40 -0.06", "O 152 (Ga2Zn2) 3.47 -0.37 -0.20", "O 78 (Ga2Zn) 3.47 -0.17 -0.06", "Zn 46 (4 O) 3.51 0.33 -0.16", "Ga 15 (4 O) 3.55 -0.03 -0.05", "Ga 34 (5 O) 3.69 0.03 -0.14", "O 148 (GaZn3) 3.76 -0.48 -0.15", "Ga 10 (4 O) 3.87 -0.41 -0.20", "Ga 33 (4 O) 3.88 0.08 -0.12", "Ga 19 (6 O) 3.89 -0.09 -0.13", "O 122 (Ga2Zn) 3.96 0.08 -0.03"]}, "initial-state_shifts_in_r²SCAN_of_the_cell's_90_O": {"mean_change_from_the_perfect_film_of_the_13_within_4_Å_eV": -0.21, "greatest_eV": {"here": 0.73, "at_the_same_sites_in_the_perfect_film": 0.78}, "number_over_+0.8_eV": {"here": 0, "at_the_same_sites_in_the_perfect_film": 0}}, "rough_addition_to_the_shifts_beside_the_defect_if_it_were_alone,_with_no_background_or_free_carriers,_as_a_point_charge_in_the_film's_calculated_static_permittivity_eV": -0.24, "mean_seconds_for_one_hole_on_16_vCPUs,_with_the_last_two_starting_from_r²SCAN's_orbitals": {"the start in PBEsol": 324, "r²SCAN": 371, "LAK": 404, "HSE06": 2986}, "run_times": ["r²SCAN ground state, with core levels and field gradients, in VASP, 2 runs (162 to 163 atoms): 325 to 645 s each on 16 vCPUs (AMD EPYC).", "single points with a core hole in r²SCAN, then LAK, then HSE06, in VASP, 2 runs (163 atoms): 3,708 to 4,466 s each on 16 vCPUs (AMD EPYC).", "LAK ground state, with core levels and field gradients, in VASP (163 atoms): 710 s on 16 vCPUs (AMD EPYC).", "HSE06 ground state, with core levels and field gradients, in VASP (163 atoms): 3,935 s on 16 vCPUs (AMD EPYC)."]}